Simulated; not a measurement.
{"formula": "Ca4SbBr5", "space_group": "C2/m", "property": "effective masses", "method": {"name": "r²SCAN+rVV10 without spin–orbit coupling or phonons, as the bare bands' conductivity masses, averaged over each edge's carriers at 300 K", "program": "The DFT code and BoltzTraP2 26.3.1", "known_error": "In our tests against HSE06 with spin–orbit coupling, r²SCAN's mean masses were 8% off for the electrons of 12 semiconductors and 13% off for the holes of nine, which were mostly too light."}, "notes": ["A carrier's mass is the harmonic mean over directions.", "The distance to the next band is the least at one k-point, among the states within 0.1 eV of the edge.", "Spin–orbit coupling on its heavy atoms can change the masses markedly.", "Coordinates of k are in the reciprocal axes of the conventional cell.", "The remaining notes are on the crystal's structure and ground state.", "The gap of a halide in r²SCAN+rVV10 is typically 25 to 35% too narrow, by our tests."], "structure": {"cell": {"a": 18.497, "b": 4.33, "c": 8.466, "beta": 106.35}, "sites": [["Ca", "4i", 0.1704, 0, 0.1151], ["Ca", "4i", 0.495, 0, 0.7476], ["Sb", "2a", 0, 0, 0], ["Br", "2c", 0, 0, 0.5], ["Br", "4i", 0.3317, 0, 0.138], ["Br", "4i", 0.3283, 0, 0.6557]], "relaxed_in": "r²SCAN+rVV10", "starting_structure": "a calculated one from the Alexandria database"}, "values": {"electron_mass_mₑ": 0.49, "electron_masses_by_direction_mₑ": {"along b": 0.28, "along c": 0.41, "normal to the bc plane": 9.5}, "electron_density_of_states_mass_mₑ": 0.85, "effective_density_of_conduction_states_at_300_K_per_cm3": 2e+19, "conduction_bottom_at": "zone-boundary point k = (1, 0, 0)", "distance_to_the_next_conduction_band_eV": 0.62, "hole_mass_mₑ": 0.67, "hole_masses_by_direction_mₑ": {"along b": 0.24, "at 9° from c": 4.7, "at 9° from the normal to the bc plane": 12}, "hole_density_of_states_mass_mₑ": 1.6, "effective_density_of_valence_states_at_300_K_per_cm3": 5.3e+19, "valence_top_at": "Γ", "distance_to_the_next_valence_band_eV": 0.83}, "ground_state": {"method": "r²SCAN+rVV10", "program": "dft", "energy_above_hull_meV_per_atom": 15, "magnetic_order": "none"}, "run_times": {"this_property": ["r²SCAN+rVV10 single point with band energies, 6 runs (10 atoms, 36 k-points): from 5 s (bands at 50 k-points) to 17 s (bands at 320 k-points) on 16 vCPUs, summing to 72 s.", "BoltzTraP2, band interpolation and Boltzmann transport (10 atoms, 3 bands, 733 irreducible k-points): 27 s on 4 vCPUs (AMD EPYC).", "Together these used 21 vCPU-minutes."]}}